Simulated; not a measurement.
{"formula": "BaSr4InAl5", "space_group": "P-6m2", "property": "plasma frequency and Fermi velocity", "method": {"name": "r²SCAN", "program": "The DFT code and BoltzTraP2 26.3.1", "known_error": "In our tests on 28 metals, its plasma frequencies missed the measured ones by 13% in the median and were mostly too high, most of all in the magnets Fe and FeSn, at 1.7 and 2.6 times the measured."}, "notes": ["BoltzTraP2 interpolated the bands from 364 irreducible k-points. The sums over the Fermi surface are at 300 K, without spin–orbit coupling. The plasma frequency is Drude's, unscreened. All electrons are taken to have one mean free path λ, which isn't calculated. Correlations that make electrons heavier are left out.", "These are the figures of the magnetic order that is given, and can change much with that order."], "caution": "The crystal's structure or ground state is in some doubt; see the notes after the results.", "structure": {"cell": {"a": 5.894, "c": 11.037}, "sites": [["Ba", "1a", 0, 0, 0], ["Sr", "2h", "1/3", "2/3", 0.3329], ["Sr", "2i", "2/3", "1/3", 0.2003], ["In", "1c", "1/3", "2/3", 0], ["Al", "2g", 0, 0, 0.3132], ["Al", "3k", 0.8266, 0.1734, 0.5]], "relaxed_in": "r²SCAN", "starting_structure": "a calculated one from the Open Quantum Materials Database"}, "values": {"plasma_frequency_eV": 2.45, "rms_fermi_velocity_1e5_m_per_s": 3.49, "resistivity_times_mean_free_path_1e-16_ohm_m2": 31.5, "lowest_plasma_frequency_eV": 2.35, "highest_plasma_frequency_eV": 2.64, "resistivity_times_mean_free_path_along_best_axis_1e-16_ohm_m2": 31.5, "resistivity_times_mean_free_path_along_worst_axis_1e-16_ohm_m2": 31.7, "spin_polarisation_of_current_percent": 7}, "ground_state": {"method": "r²SCAN", "program": "dft", "energy_above_hull_meV_per_atom": 17, "magnetic_order": "ferromagnetic", "kind_of_order_is_decided_in_this_method": false}, "notes_on_the_results": {"notes": ["The plasma frequency is 2.35 eV in the ab plane and 2.64 along c, with a root mean square of 2.45.", "The resistivity times λ is 31.5 × 10⁻¹⁶ Ω m² in the ab plane and 31.7 along c, with a harmonic mean of 31.5.", "The mean plasma frequency is 1.79 eV for the majority spin and 1.67 eV for the minority spin, which add in squares. In these sums the two spins have 0.26 and 0.31 states per eV and atom, with root-mean-square velocities of 3.75 and 3.24 × 10⁵ m/s. With one relaxation time, the current's spin polarisation is 7%, in favour of the majority spin.", "The remaining notes are on the crystal's structure and ground state.", "The magnetic order is undecided, since the lowest states are too close to rank with confidence. DFT often gives a metal weak moments that the real one lacks, so this one's may not be real."]}, "run_times": {"this_property": ["r²SCAN single point with band energies, 7 runs (11 atoms, 486 k-points, spin-polarised): from 27 s (bands at 30 k-points) to 61 s (bands at 320 k-points) on 16 vCPUs (AMD EPYC), summing to 5.2 min.", "BoltzTraP2, band interpolation and Boltzmann transport, 4 runs (11 atoms, 12 bands): from 4 s (30 irreducible k-points) to 8 s (364 irreducible k-points) on 4 vCPUs (AMD EPYC), summing to 22 s.", "Together these used 85 vCPU-minutes."]}}